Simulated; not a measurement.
{"formula": "CeNi5", "space_group": "P6/mmm", "property": "plasma frequency and Fermi velocity", "method": {"name": "r²SCAN", "program": "The DFT code and BoltzTraP2 26.3.1", "known_error": "In our tests on 28 metals, its plasma frequencies missed the measured ones by 13% in the median and were mostly too high, most of all in the magnets Fe and FeSn, at 1.7 and 2.6 times the measured."}, "notes": ["BoltzTraP2 interpolated the bands from 480 irreducible k-points. The sums over the Fermi surface are at 300 K, without spin–orbit coupling. The plasma frequency is Drude's, unscreened. All electrons are taken to have one mean free path λ, which isn't calculated. Correlations that make electrons heavier are left out.", "These are the figures of the magnetic order that is given, and can change much with that order.", "Where Ce's 4f states lie at the Fermi level, their correlation can make the real velocity and plasma frequency far lower.", "The remaining notes are on the crystal's structure and ground state.", "r²SCAN leaves the 4f electron of trivalent Ce at the Fermi level, which can make an insulator a metal. A partly filled 4f shell has several states in r²SCAN, and a calculation can end in one that is up to 0.1 eV per atom above the lowest."], "caution": "The crystal's structure or ground state is in some doubt; see the notes after the results.", "structure": {"cell": {"a": 4.846, "c": 3.949}, "sites": [["Ce", "1a", 0, 0, 0], ["Ni", "2c", "1/3", "2/3", 0], ["Ni", "3g", 0.5, 0, 0.5]], "relaxed_in": "r²SCAN", "starting_structure": "a measured one from the Crystallography Open Database"}, "values": {"plasma_frequency_eV": 3.42, "rms_fermi_velocity_1e5_m_per_s": 2.71, "resistivity_times_mean_free_path_1e-16_ohm_m2": 12.9, "lowest_plasma_frequency_eV": 3.1, "highest_plasma_frequency_eV": 3.99, "resistivity_times_mean_free_path_along_best_axis_1e-16_ohm_m2": 9.37, "resistivity_times_mean_free_path_along_worst_axis_1e-16_ohm_m2": 15.8, "spin_polarisation_of_current_percent": 17}, "ground_state": {"method": "r²SCAN", "program": "dft", "energy_above_hull_meV_per_atom": 0, "magnetic_order": "ferrimagnetic"}, "notes_on_the_results": {"notes": ["The plasma frequency is 3.10 eV in the ab plane and 3.99 along c, with a root mean square of 3.42.", "The resistivity times λ is 15.8 × 10⁻¹⁶ Ω m² in the ab plane and 9.37 along c, with a harmonic mean of 12.9.", "The mean plasma frequency is 2.61 eV for the majority spin and 2.21 eV for the minority spin, which add in squares. In these sums the two spins have 0.20 and 0.62 states per eV and atom, with root-mean-square velocities of 4.22 and 2.01 × 10⁵ m/s. With one relaxation time, the current's spin polarisation is 17%, in favour of the majority spin.", "The remaining notes are on the crystal's structure and ground state.", "DFT often gives a metal weak moments that the real one lacks, so this one's may not be real."]}, "run_times": {"this_property": ["r²SCAN single point with band energies (6 atoms, 1,300 k-points, bands at 98 k-points, spin-polarised): 62 s on 4 vCPUs (AMD EPYC).", "r²SCAN single point with band energies, 4 runs (6 atoms, 1,300 k-points, spin-polarised): from 24 s (bands at 320 k-points) to 29 s (bands at 480 k-points) on 16 vCPUs (AMD EPYC), summing to 1.8 min.", "BoltzTraP2, band interpolation and Boltzmann transport, 3 runs (6 atoms, 16 bands): from 11 s (98 irreducible k-points) to 12 s (480 irreducible k-points) on 4 vCPUs (AMD EPYC), summing to 34 s.", "Together these used 34 vCPU-minutes."]}}